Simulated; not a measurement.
{"formula": "SrHfSi3O9", "space_group": "P-6c2", "property": "band gap", "method": {"name": "HSE06, without phonons or spin–orbit coupling, but for the values that name the coupling", "program": "dft"}, "notes": ["The change that spin–orbit coupling makes to the gap is from HSE06 made self-consistent with it."], "values": {"band_gap_eV": 6.55, "gap_type": "indirect", "valence_top_at": "K", "conduction_bottom_at": "Γ", "least_direct_gap_eV": 6.73, "least_direct_gap_at": "Γ", "band_gap_with_spin_orbit_eV": 6.54, "least_direct_gap_with_spin_orbit_eV": 6.73}, "structure": {"cell": {"a": 6.622, "c": 10.036}, "sites": [["Sr", "2a", 0, 0, 0], ["Hf", "2c", "1/3", "2/3", 0], ["Si", "6k", 0.4333, 0.052, 0.25], ["O", "6k", 0.419, 0.2912, 0.25], ["O", "12l", 0.0877, 0.394, 0.1157]], "relaxed_in": "r²SCAN", "starting_structure": "a guess, made by putting other elements into another crystal's structure, and relaxing or resizing it with learned potentials"}, "ground_state": {"method": "r²SCAN", "program": "dft", "energy_above_hull_meV_per_atom": 2, "band_gap_eV": 5.4, "band_gap_with_spin_orbit_eV": 5.4, "magnetic_order": "none"}, "notes_on_the_results": {"on_the_method": {"known_error": "In our tests on 19 crystals other than halides to which it gave over 6 eV, HSE06 missed the measured gap, mostly an edge of absorption, by 0.65 eV on average, and was usually too narrow."}}, "run_times": {"this_property": ["HSE06 single point with band energies (28 atoms, 18 k-points, bands at 2 k-points): 35 s on 16 vCPUs (AMD EPYC).", "HSE06 single point (28 atoms, 18 k-points): 26 s on 16 vCPUs (AMD EPYC).", "HSE06+SOC single point (28 atoms, 18 k-points): 3.0 min on 16 vCPUs (AMD EPYC).", "Together these used 63 vCPU-minutes."]}}